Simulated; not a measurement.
{"formula": "BaIrV2O8", "space_group": "P-3", "property": "band gap", "method": {"name": "HSE06, without phonons or spin–orbit coupling", "program": "The DFT code (and the DFT code for the ground state's spin–orbit coupling)", "known_error": "In our one test on a magnet of a 4d or 5d metal HSE06's gap was about 2 eV wider than the measured one, and in 44 magnetic insulators of 3d metals it missed by 0.7 eV on average."}, "notes": ["Whether the gap is direct is judged in the zone of the magnetic cell, which is twice as large as the crystal's primitive cell and folds its bands.", "HSE06 with spin–orbit coupling isn't set up here for magnets.", "Spin–orbit coupling, which is left out, may change this gap.", "An atomic sphere holds only a third to three quarters of a 4d or 5d ion's spin.", "The remaining notes are on the crystal's structure and ground state.", "The ground state's two gaps alone don't show whether spin–orbit coupling has inverted the bands.", "The magnetic orders were compared without spin–orbit coupling, which is strong on Ir, and can change which is lowest.", "r²SCAN can choose the wrong magnetic order, or give one to a crystal that really has none."], "caution": "Some of these results are doubtful; see the notes after them.", "structure": {"cell": {"a": 5.269, "c": 7.353}, "sites": [["Ba", "1a", 0, 0, 0], ["Ir", "1b", 0, 0, 0.5], ["V", "2d", "1/3", "2/3", 0.2706], ["O", "2d", "1/3", "2/3", 0.0459], ["O", "6g", 0.0616, 0.3189, 0.3352]], "relaxed_in": "r²SCAN", "starting_structure": "a calculated one from the Alexandria database"}, "values": {"band_gap_eV": 1.27, "gap_type": "direct", "least_direct_gap_eV": 1.27, "band_gap_with_spin_orbit_eV": null, "sizes_of_the_largest_moments_within_atomic_spheres_μB": {"Ir": 0.49}}, "ground_state": {"method": "r²SCAN", "program": "The DFT code, and the DFT code for spin–orbit coupling, in r²SCAN's locally collinear form", "energy_above_hull_meV_per_atom": 59, "band_gap_eV": 0.18, "band_gap_with_spin_orbit_eV": 0.44, "magnetic_order": "antiferromagnetic", "kind_of_order_is_decided_in_this_method": false}, "notes_on_the_results": {"notes": ["HSE06 can hold up moments and open a false gap in a compound of a 4d or 5d metal that is really a metal, as many ruthenates and molybdates are.", "The remaining notes are on the crystal's structure and ground state.", "The magnetic order is undecided, since the lowest states are too close to rank with confidence.", "Spin–orbit coupling takes the ground state's largest spin moment from 0.46 to 0.03 μB.", "The two runs' gaps are 0.44 eV with the coupling and 0.19 eV without it. The gap with the coupling is given as it stands, so its difference from the ground state's own gap includes the change of PAW data.", "With spin–orbit coupling, Ir's spin density can point many ways within each atom, and r²SCAN has no unique form for that. The run with it takes the locally collinear form, which follows the spin's direction at each point. The gap and Ir's spin can depend strongly on that choice, and on the code. The projected form, which is the DFT code's default and takes only the spin along one axis, tends to give narrower gaps, and the multicollinear form wider ones. None is known to be the most accurate."]}, "run_times": {"this_property": ["HSE06 single point with band energies, 2 runs (24 atoms, 32 k-points, spin-polarised): 48 s (bands at 1 k-point) and 1.8 min (bands at 10 k-points) on 16 vCPUs (AMD EPYC)."]}}